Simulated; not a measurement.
{"formula": "LiCrGe2O6", "space_group": "P2_1/c", "property": "relaxed structure and ground state", "method": {"name": "rev-vdW-DF2", "program": "VASP 6.6.1", "in_general": "The crystal is relaxed with density functional theory in VASP, a plane-wave PAW code, using rev-vdW-DF2, a nonlocal van der Waals functional, with spin. DFT starts from a learned potential's guess (PET-MAD or PET-OMat) where that lies near the starting structure, and from the starting structure too where the guess goes far. A few collinear magnetic orders are tried wherever a moment survives, and the relaxation keeps the starting symmetry unless such an order lowers it. All this is at 0 K, for perfectly ordered crystals, without zero-point energy, spin–orbit coupling or a Hubbard U. VASP gives the energies, forces and stresses, and our own optimiser moves the atoms and the cell, with the stress corrected for the finite cutoff.", "caveats": ["This functional's exchange is a GGA's, which makes a magnetic insulator's gap far too narrow, or closes it. In our test rev-vdW-DF2 gave NiCl₂ 1.0 eV, where HSE06 gave 4.2."]}, "notes": ["This functional's exchange is a GGA's, which makes a magnetic insulator's gap far too narrow, or closes it. In our test rev-vdW-DF2 gave NiCl₂ 1.0 eV, where HSE06 gave 4.2."], "structure": {"cell": {"a": 9.618, "b": 8.73, "c": 5.343, "beta": 103.08}, "sites": [["Li", "4e", 0.2423, 0.0124, 0.458], ["Cr", "4e", 0.2484, 0.6604, 0.4565], ["Ge", "4e", 0.0547, 0.1579, 0.8293], ["Ge", "4e", 0.4538, 0.1546, 0.2255], ["O", "4e", 0.1137, 0.1828, 0.1685], ["O", "4e", 0.1334, 0.506, 0.24], ["O", "4e", 0.1363, 0.667, 0.7374], ["O", "4e", 0.3562, 0.6649, 0.1786], ["O", "4e", 0.3815, 0.2044, 0.4943], ["O", "4e", 0.3865, 0.5292, 0.6666]], "relaxed_in": "rev-vdW-DF2", "starting_structure": "a measured one from the Crystallography Open Database", "before_relaxation": {"space_group": "P2_1/c", "cell": {"a": 9.52, "b": 8.719, "c": 5.341, "beta": 103.15}, "sites": [["Li", "4e", 0.2429, 0.0141, 0.4639], ["Cr", "4e", 0.2487, 0.6599, 0.4614], ["Ge", "4e", 0.0542, 0.1584, 0.8246], ["Ge", "4e", 0.4532, 0.1556, 0.2266], ["O", "4e", 0.1129, 0.1891, 0.1577], ["O", "4e", 0.1308, 0.5072, 0.2447], ["O", "4e", 0.1359, 0.6679, 0.7409], ["O", "4e", 0.3573, 0.6675, 0.1841], ["O", "4e", 0.3824, 0.2094, 0.4903], ["O", "4e", 0.3858, 0.5259, 0.6688]]}}, "values": {"volume_Å3_per_atom": 10.93, "density_g_per_cm3": 4.56, "formation_energy_eV_per_atom": -1.924, "band_gap_eV": 1.8, "least_direct_gap_eV": 1.8, "magnetic_order": "antiferromagnetic", "net_spin_moment_μB_per_formula_unit": 0.0, "largest_atomic_spin_moment_μB": 2.3}, "measured": ["Measured at 295 K: a = 9.520 Å, b = 8.719 Å, c = 5.341 Å and β = 103.15° (Redhammer et al., Acta Crystallographica C, 2008; COD 2016855). The relaxed volume is 1.2% larger. In the measured cell, the relaxed fractional coordinates put every atom within 0.08 Å of its measured place."], "notes_on_the_results": {"notes": ["Relaxed LiCrGe₂O₆: space group P2_1/c, 40 atoms in the primitive cell, 10.93 Å³ per atom, 4.56 g/cm³", "Neighbours: Li has 6 O at 2.03 to 2.34 Å [LiO₆ octahedron, uneven bonds, angles 74 to 115°]. Cr has 6 O at 1.91 to 2.06 Å [CrO₆ octahedron, angles 81 to 99°]. Ge1 and Ge2 have 4 O at 1.73 to 1.79 Å [GeO₄ tetrahedron, angles 100 to 118°]. O1 and O5 have 2 Ge at 1.77 to 1.79 Å (121 to 125° apart) and 1 Li at 2.13 to 2.30 Å. O2 has 1 Ge at 1.74 Å, 1 Cr at 1.95 Å and 1 Li at 2.03 Å. O3 and O4 have 1 Ge at 1.79 Å, 2 Cr at 1.99 to 2.06 Å and 1 Li at 2.08 to 2.10 Å. O6 has 1 Ge at 1.73 Å, 1 Cr at 1.91 Å (Ge–O–Cr 147°) and 1 Li at 2.34 Å. The shortest Li–Ge distance is 2.89 Å, Li–Cr 3.05 Å, Cr–Cr 3.10 Å, Ge–Ge 3.12 Å and Cr–Ge 3.23 Å.", "Formation energy: −1.924 eV per atom, from bcc Li (space group Im-3m), antiferromagnetic bcc Cr (space group Im-3m), Ge (space group Fd-3m) and O₂ molecules.", "Magnetism: antiferromagnetic, with no net moment. Spins are opposed in all of the Cr–Cr pairs at 3.10 Å. The spins form alternating (1 0 −1) layers, 2.5 Å apart. The moments within atomic spheres, whose radii are about 0.4 of each atom's shortest bond and so grow with it, are Cr ±2.30 μB.", "This is the lowest state found from 12 collinear starts. On the structure relaxed from parallel spins, rougher runs with fewer k-points give the states these energies in meV per Cr, by the share of Cr–Cr pairs that are opposed: half at 3.11 Å, none at 5.50 Å and all at 5.63 Å, −5.0; half at 3.11 Å, all at 5.50 Å and all at 5.63 Å, −4.0; half at 3.11 Å, all at 5.50 Å and none at 5.63 Å, −3.1; this order (all at 3.11 Å, all at 5.50 Å and all at 5.63 Å), −2.6; parallel, 0. With each relaxed and with the full k-points, this state lies 4.4 meV per Cr below parallel spins. The order that is lowest in the list ends 1.2 meV per Cr above this one. The list leaves out further states, from −2.3 up.", "Band gap (rev-vdW-DF2): 1.80 eV, direct, at Γ. The valence bands are as high at the zone-boundary point k = (0.5, 0, −0.5), to within 0.01 eV. Here k is in the reciprocal axes of the conventional cell."]}, "run_times": {"this_calculation": ["VASP, rev-vdW-DF2 single point, 19 runs: from 1.8 min (40 atoms, 12 k-points, light settings) to 69 min (80 atoms, 3×3×3 k-mesh, spin-polarised) on 32 vCPUs, summing to 5.7 h.", "The learned potential PET-OMat, finite-difference Hessian to precondition DFT's relaxation, 4 runs: from 16 s (40 atoms) to 29 s (80 atoms) on 4 vCPUs, summing to 89 s.", "VASP, rev-vdW-DF2 relaxation, 5 runs (spin-polarised): from 16 min (40 atoms, 12 k-points, 4 steps) to 1.7 h (80 atoms, 8 k-points, 4 steps) on 32 vCPUs, summing to 4.1 h.", "VASP, rev-vdW-DF2 single point with band energies (40 atoms, 54 k-points, bands at 87 k-points, spin-polarised): 52 min on 32 vCPUs (AMD EPYC).", "Together these used 340 vCPU-hours."]}}